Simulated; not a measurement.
{"formula": "Co2Ni3", "space_group": "I4/mmm", "property": "magnetic ground state among collinear orders", "method": {"name": "r²SCAN", "program": "dft", "known_error": "On metals of V to Ni other than oxides and halides in our tests, it told rightly whether a magnet has a net moment or is an antiferromagnet in 82 of 96, made strong magnets' net moments 14% too large on average, and gave moments to 13 of 22 that have no magnetic order. Its competing phases and elements may have used one too. Put on one zero, their energies agreed within 0.13 meV per atom in nine of ten, but about one magnetic run in fifty ended in another state."}, "notes": ["The moments are spins alone, and a site's is that within a sphere whose radius is about 0.4 of its atom's shortest bond.", "A label such as Ni1 counts that element's sites, in the structure's order.", "Moments that are too large can reverse the polarisation's sign, as they do in iron.", "r²SCAN puts the magnetic metals Cr, Fe and Co too low in energy beside many of their compounds, so one that has been made can seem unstable, most of all where that element is among its competing phases.", "In our tests r²SCAN made most magnetic metals' net moments too large, a few by over half. A weak moment can be several times too large, and even a large one may not be real."], "caution": "Some of these results are doubtful; see the notes after them.", "values": {"magnetic_order": "ferromagnetic", "kind_of_order_is_decided_in_this_method": true, "net_moment_μB_per_formula_unit": 5.88, "magnetisation_T": 1.29, "site_moments_μB": {"Co": 2.01, "Ni1": 0.8, "Ni2": 0.76}, "spin_polarisation_at_fermi_level_percent": -63, "list_of_orders": [{"order": "parallel spins", "energy_meV_per_magnetic_atom": 0}, {"order": "spins opposed in none of the Co–Co pairs at 2.44 Å, all of the Ni2–Ni2 pairs at 2.48 Å and none of the Co–Co pairs at 3.59 Å", "energy_meV_per_magnetic_atom": 34}, {"order": "spins opposed in none of the Co–Co pairs at 2.44 Å, all of the Ni2–Ni2 pairs at 2.48 Å and all of the Co–Co pairs at 3.59 Å (0.6 μB on only 2/3 of the Ni)", "energy_meV_per_magnetic_atom": 87}, {"order": "spins opposed in all of the Co–Co pairs at 2.44 Å and all at 3.59 Å (0.3 μB on only 1/3 of the Ni)", "energy_meV_per_magnetic_atom": 211}]}, "measured": ["Measured on Ni0.6Co0.4 (alloy, fcc, Fm-3m): saturation magnetisation 1.16 T."], "structure": {"cell": {"a": 2.442, "c": 17.765}, "sites": [["Co", "4e", 0, 0, 0.3991], ["Ni", "2a", 0, 0, 0], ["Ni", "4e", 0, 0, 0.2]], "relaxed_in": "r²SCAN", "starting_structure": "a calculated one from the Alexandria database"}, "ground_state": {"method": "r²SCAN", "program": "dft", "energy_above_hull_meV_per_atom": 8}, "notes_on_the_results": {"notes": ["By their coarse meshes of k-points, the list's energies can be several meV off.", "The polarisation is averaged over about 0.1 eV, and is negative since it favours the minority spin.", "This is the lowest state found from 21 collinear starts. The list's distances and energies, per Co or Ni atom, are from rougher runs with fewer k-points, on the structure relaxed from parallel spins. With the two compared states relaxed and with the full k-points, the best other state lies 33 meV per Co or Ni atom higher. The list leaves out further states, from +115 up."]}}